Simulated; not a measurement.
{"step": "RhCl* + H* → Rh* + HCl*", "face": "RhAl(110)", "about": "Part of a network of reactions for the thermal atomic layer deposition of RhAl on itself. The slab was cut from the crystal at rev-vdW-DF2's lattice (a = 2.990 Å), and is 6.4 Å thick, with its lowest 50% of atoms held and Al and Rh outermost. In rev-vdW-DF2 it had the lowest surface energy of 8 endings of 5 low-index faces that aren't polar, each in its smallest cell, at chemical potentials midway between those of the film's equilibria with its two neighbouring solids. In rev-vdW-DF2's tests of this slab with Cl, CO and an adatom, a finer k-mesh than the energies' moved an energy of adsorption by up to 0.04 eV (2.3%), a wider cell (where the site was the same) by 0.009 eV (0.5%), and more held layers by 0.06 eV (3.7%), where the percentages are of those energies' mean size.", "method": "Plane-wave PAW DFT in our DFT code. rev-vdW-DF2 made the structures and vibrations, from starts that learned potentials proposed, and r²SCAN+rVV10, optB88-vdW and RPBE are single points on those structures. optB88-vdW is close kin to rev-vdW-DF2, so their agreement shows little, and RPBE has no dispersion, so it binds large fragments too weakly. A star marks what is adsorbed. Each fragment is alone in its cell on a clean face, where a film that grows is crowded and rough. Energies are electronic, with no zero-point energy unless they say so. The slab is Al32Rh32, with its lowest 32 atoms held, in a cell of 1.01 nm² by 22.5 Å, with a dipole correction. Its k-mesh is 2×2 shifted for structures and 3×3 for energies, which are extrapolated from a Gaussian smearing of 0.2 eV. Each energy had a search for lower electronic states. rev-vdW-DF2's also tested for a magnet, and the other methods have spin only where it found one. Wavenumbers are with the slab held still, so by the reduced mass the stretch of a bond to one of its atoms is too low, by up to about half where that atom is much the lighter. Reactants and products are each at their lowest found, and apart, from runs that aren't among those timed here. Atoms count as bonded within 1.22 times the sum of their covalent radii plus 0.1 Å, and hollows of different stacking aren't told apart.", "search": "The learned potential PET-MAD began 18 scans and 40 guesses with the bonds half made, and refined the lowest, which it also tried at 24 other places. Another learned potential climbed from 32 copies of the lowest tops. DFT tried 3 of the lowest paths, and a lower one may exist. Moves between sites and conformers are taken to be faster than the step. One calculator jumped between all these structures, which is the likely cause of any warning on its trajectory's energy.", "known_errors": ["Against 15 barriers of small molecules on Ru, Rh, Ir and NiAl, derived from measurements (three are those of functionals that match molecular beams, one of them RPBE), the mean absolute error was 0.41 eV (46% of the mean size) in rev-vdW-DF2, 0.50 (55%) in r²SCAN+rVV10, 0.35 (39%) in optB88-vdW and 0.16 (18%) in RPBE. On average rev-vdW-DF2 put the 7 from the gas 0.56 eV (77%) too low, the 5 splittings on the surface 0.29 eV (31%) too low and the 3 recombinations 0.28 eV (22%) too high. In rev-vdW-DF2, 29 differences between them of over 0.2 eV (0.87 on average) were 58% off, and 86% had the right sign. So rev-vdW-DF2 missed our pass mark (0.2 eV and 25%, with differences under 50% off and 85% right in sign). RPBE met it. Trends between faces are barely tested. No measured case had a halogen, a precursor or a large ligand, or was on Mo or a silicide.", "In all 26 whole reactions that were checked against tabulated enthalpies (of metal halides, carbonyls and RuO₄), all four methods put the way from the gaseous precursor to the film too far uphill, by a mean 1.6 to 1.9 eV a molecule (47% to 57% of the mean size). Their spread doesn't show this error, and how it's shared among the steps is unknown.", "A random 162 steps were searched again on PET-MAD alone, about three times as hard and from another seed. In rev-vdW-DF2 its top was over 0.1 eV lower (about 14% of a typical barrier) in 24, and that much higher in 11. Only 10 of the lower ones were converged saddles that lead to the products, and those were at most 0.5 eV lower.", "As a test of the program alone, VASP made r²SCAN+rVV10 single points on the same structures for 1099 steps of smaller fragments without spin. Its barriers differed from our DFT code's by a mean 0.004 eV (0.6% of their mean size), and by at most 0.03."], "outcome": "The top is a saddle that was converged on DFT's forces, with a negative curvature along its mode. DFT relaxations from its two sides gave the structures before and after it. Those could stop at 0.05 eV/Å, so either may be a shelf and no true minimum.", "top_above_the_reactants_eV": {"rev-vdW-DF2": 1.5, "r²SCAN+rVV10": 1.71, "optB88-vdW": 1.43, "RPBE": 1.12, "range": "0.59 eV, 41% of their mean size (0.28 eV without RPBE)"}, "reaction_energy_eV": {"rev-vdW-DF2": 1.43, "r²SCAN+rVV10": 1.66, "optB88-vdW": 1.36, "RPBE": 1.1, "range": "0.56 eV, 40% of their mean size (0.30 eV without RPBE)", "signs": "agree"}, "rates": {"about": "By transition-state theory, at kT/h over the highest in free energy of the top and the two sides, with no tunnelling, diffusion or count of equivalent paths. Where two fragments meet, a constant is per site, and is to be multiplied by both coverages. The adsorbate's atoms vibrate harmonically on a rigid slab, with imaginary modes and those under 50 cm⁻¹ raised to that, which understates the entropy of what is loosely bound.", "°C": [200, 300, 400], "forward": {"rev-vdW-DF2_zero_point_change_to_the_top_eV": 0.02, "rev-vdW-DF2_prefactor_over_the_top_at_300_°C_per_s": "4.4e+13", "log10_rate_constant_per_s": {"rev-vdW-DF2": [-2.6, 0.3, 2.3], "r²SCAN+rVV10": [-4.8, -1.5, 0.8], "optB88-vdW": [-1.9, 0.9, 2.9], "RPBE": [1.4, 3.6, 5.2], "range": [6.2, 5.1, 4.4], "range_without_RPBE": [2.9, 2.4, 2.1]}}, "backward": {"rev-vdW-DF2_zero_point_change_to_the_top_eV": 0.02, "rev-vdW-DF2_prefactor_over_the_top_at_300_°C_per_s": "1.6e+12", "log10_rate_constant_per_s": {"rev-vdW-DF2": [11.3, 11.4, 11.5], "r²SCAN+rVV10": [11.5, 11.7, 11.7], "optB88-vdW": [11.3, 11.4, 11.5], "RPBE": [11.8, 11.9, 11.9], "range": [0.5, 0.5, 0.4], "range_without_RPBE": [0.2, 0.3, 0.2]}}}, "in_rev-vdW-DF2": {"apart": {"RhCl*": "Rh to 2 Al and 2 Rh; Cl to 1 Rh", "H*": "H to 1 Al and 2 Rh", "Rh*": "Rh to 2 Al and 2 Rh", "HCl*": "no bond to the slab"}, "along_the_path": {"before": {"eV_against_the_top_on_the_structures_mesh": -1.09, "parting_Rh1–Cl2_Å": 2.23, "forming_Cl2–H3_Å": 3.31, "bonded": "Rh to 2 Al and 2 Rh; H to 1 Rh"}, "top": {"eV_against_the_top_on_the_structures_mesh": 0.0, "parting_Rh1–Cl2_Å": 4.31, "forming_Cl2–H3_Å": 1.31, "bonded": "Rh to 2 Al and 2 Rh"}, "after": {"eV_against_the_top_on_the_structures_mesh": -0.09, "parting_Rh1–Cl2_Å": 6.16, "forming_Cl2–H3_Å": 1.34, "bonded": "Rh to 2 Al and 2 Rh"}}, "at_the_top": {"bonds_to_the_slab_Å": {"Rh1–Al(s)": [2.32, 2.32], "Rh1–Rh(s)": [2.75, 2.78]}, "own_bonds_Å": {"Cl2–H3": 1.31}, "bader_charge_e": -1.04, "bader_charges_e": {"Rh1": -0.97, "Cl2": -0.32, "H3": 0.25}, "work_function_eV": {"clean": 5.05, "with_it": 5.08}, "d_band_centre_of_the_bonded_atoms_when_clean_eV": -1.61, "largest_move_of_a_slab_atom_Å": 0.14, "wavenumbers_cm-1": "32i 14 45 72 141 183 222 231 2608", "structure_Å": "Rh1 0.00 0.00 1.61; Cl2 -3.13 2.21 3.58; H3 -3.79 2.68 2.56; Al(s) 0.96 1.31 -0.05; Al(s) -0.92 -1.35 -0.05; Rh(s) 1.76 -1.24 -0.15; Rh(s) -1.72 1.22 -0.16"}}, "run_times": ["a search for a fragment's poses with the learned potential PET-MAD (66 atoms): 84 s on 16 vCPUs (AMD EPYC).", "a search for a step's saddles with the learned potential PET-MAD (67 atoms): 1,491 s on 16 vCPUs (Intel Xeon).", "rev-vdW-DF2 search for a saddle and its ends in our DFT code, with the learned potential PET-MAD choosing the steps (67 atoms): 776 s on 16 vCPUs (AMD EPYC).", "rev-vdW-DF2 relaxation of a slab in our DFT code (64 atoms): 21 s on 16 vCPUs (AMD EPYC).", "rev-vdW-DF2 single point on a slab in our DFT code, with a search for lower electronic states, 3 runs (64 to 67 atoms): 12 to 161 s each on 16 vCPUs (AMD EPYC).", "r²SCAN+rVV10 single point on a slab in our DFT code, with a search for lower electronic states, 2 runs (64 to 67 atoms): 55 to 162 s each on 16 vCPUs (AMD EPYC, Intel Xeon).", "optB88-vdW single point on a slab in our DFT code, with a search for lower electronic states, 2 runs (64 to 67 atoms): 19 to 38 s each on 16 vCPUs (AMD EPYC).", "RPBE single point on a slab in our DFT code, with a search for lower electronic states, 2 runs (64 to 67 atoms): 16 to 27 s each on 16 vCPUs (AMD EPYC, Intel Xeon).", "searches for saddles and their ends with a learned potential, and not DFT (67 atoms): 27 s on one shared H100.", "rev-vdW-DF2 force constants of an adsorbate by finite differences in our DFT code (67 atoms): 302 s on 16 vCPUs (Intel Xeon)."]}